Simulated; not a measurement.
{"property": "core-level binding energies and their shifts (XPS)", "surface": "bare CoSi₂(111), ending in a Si–Co–Si trilayer", "species": "NH3 (ammonia), adsorbed whole. Its N is bonded to 1 Si of the surface.", "structure_from": "r²SCAN+rVV10 in our DFT code relaxed it, after a search with a learned potential. It's the lowest structure found in which the adsorbate stays whole, and its reactions, which may lead lower, weren't searched for. In that functional it lies at -1.19 eV from the clean slab and the free adsorbate.", "series": ["Core levels after adsorption of the hydrides of C, N, O and F on bare CoSi₂(111), ending in a Si–Co–Si trilayer, changing the element", "Core levels after adsorption of the hydrides of group 15 on bare CoSi₂(111), ending in a Si–Co–Si trilayer, changing the element", "Core levels after adsorption of ammonia and the methylamines on bare CoSi₂(111), ending in a Si–Co–Si trilayer, changing the number of methyl groups", "Core levels after adsorption of ammonia and the primary amines, RNH2, on bare CoSi₂(111), ending in a Si–Co–Si trilayer, changing the group R", "Core levels after adsorption of NHx on bare CoSi₂(111), ending in a Si–Co–Si trilayer, changing the number of H", "Core levels after adsorption of NH3 on bare silicides and aluminides, changing the compound"], "slab": "The slab was cut from the bulk crystal, with 3 Si–Co–Si trilayers. The lowest is held at the bulk's places. Here its cell has 54 Si, 27 Co, N and 3 H in all, on 1.10 nm², which makes 0.91 of the added species per nm².", "definition": "A binding energy is the energy that takes one electron out of that atom's core shell, with the other electrons relaxed and the nuclei held, as in the main line of an X-ray photoelectron spectrum (XPS). It counts from the Fermi level. For a shift from a gas, the clean face's work function is added. A shift is this line less the other, so that a positive one is a higher binding energy. Its initial-state part is the change in the depth of the shell's Kohn–Sham level without a hole, and its final-state part is the rest, which is negative where the hole is better screened. Satellites, multiplets and vibrations are left out.", "method": "Plane-wave PAW DFT in VASP 6.6.1, in r²SCAN, RPBE and PBEsol, all on that one structure, with a cutoff of 450 eV, real-space projectors, Gaussian smearing of 0.15 eV, a shifted 3×3 mesh, and the Coulomb kernel cut off across the vacuum. The PAW files are Si_GW, Co, N_GW and H. Each energy is the difference of two self-consistent total energies, with and without the hole (ΔSCF). The hole is spherical and has no spin, and the rest of the core is frozen. The runs have no spin. The electron goes to the Fermi level. Our own classical correction, for a charge and its mirror image with the calculated dipole, takes out the repulsion of the hole's periodic images. Charges are Bader's, from critic2, and count the hole's own. They're only a rough guide to a shift, since a hole makes its atom's basin swell, and the border between two atoms of one element moves easily. So a species' gain of Bader electrons overstates what the hole draws from the slab, most of all where its atom is bonded to the surface. A bond here is a distance within about 0.4 Å of the sum of two covalent radii.", "scale": "The calculation gives only differences, so each functional is made to match one measured line of each element, which no shift depends on: N 1s at 405.52 eV in NH3 gas (as given by Jana and Herbert, 2023); Si 2p3/2 at 107.1 eV in SiH4 gas (our estimate from the 107.3 eV that Ozaki et al., 2016 give for Si 2p, which we take for the doublet's centre); Co 2p3/2 at 778.06 eV from the Fermi level in CoTe₂ (as given by Shelke et al., 2025).", "known_errors": "Our lab check was on faces of metals, clean and with atoms or small molecules. r²SCAN missed 19 measured shifts of the substrate's own top atoms by 0.07 eV on average, or 20% of their mean size (RPBE by 0.06 eV and PBEsol by 0.06 eV), and by 0.1 at most, and had the right sign in 15 of the 15 of 0.2 eV or more. It missed 34 binding energies by 0.20 eV on average, or 0.05% (RPBE by 0.26 eV and PBEsol by 0.27 eV), and by 0.7 at most. In a change of those from one species or surface to another it missed by 0.29 eV, or 23% of the changes' mean size. That met our own marks. It had no case like this one, with such a species on this sort of substrate, so these values' errors may be larger. The scale of Co is set in a metallic crystal, and carries over to other materials less well. On such scales r²SCAN's binding energies of gases were off from measurements by -0.1 to +0.1 eV for Sn, -1.2 to -0.3 eV for Ti, -1.1 to -0.3 eV for Cr, +0.3 to +0.4 eV for Fe and +0.2 to +0.9 eV for Co (at most 0.3%), and no other element was tested. A distance between such a line and another element's has that error too, and shifts between like compounds should be surer. On the molecules by which we chose the PAW files, r²SCAN's shifts differed on average from those of all-electron PySCF, whose whole core relaxes, by 0.04 eV for N (1%; 8 molecules; 0.02 eV in the final-state part alone), 0.18 eV for Si (7%; 6 molecules; 0.11 eV in the final-state part alone) and 0.04 eV for Co (5%; 2 molecules; 0.17 eV in the final-state part alone). In tests on Al, Cu or Ru, a line moved by 0.02 eV on average and 0.07 at most with the holes twice as far apart, at the same coverage (6 holes, in PBEsol); by 0.01 eV on average and 0.02 at most with a finer k-mesh (6 holes, in PBEsol); by 0.04 eV on average and 0.14 at most with a cutoff of 600 eV and exact projectors (6 holes, in r²SCAN). At the top of a tall species the holes' distance moved one by 0.11 eV. No thicker slab of a metal was tested. No shift of a surface species from a free molecule was checked against measurements, and such a one also has the error of the face's vacuum level. The lines are for this coverage, and include the field of the species in the other cells. In three PBEsol tests outside metals, a quarter of the coverage moved a line by 0.14 to 0.37 eV, or 14 to 27% of the species' change to the vacuum level. A line also depends on its structure: bonds 0.02 Å shorter moved one molecule's Hf 4f by 0.22 eV.", "substrate": {"about": "Its own lines are of a hole in a supercell of 81 atoms of the bulk crystal, at the slab's calculated lattice. The scales' crystals have lattices of their own, so even a pure metal's line can differ a little from the one that sets its scale.", "binding_energy_eV": {"Co 2p3/2": {"r²SCAN": 778.54, "RPBE": 778.61, "PBEsol": 778.59}, "Si 2p3/2": {"r²SCAN": 99.39, "RPBE": 99.5, "PBEsol": 99.58}}, "clean_face's_work_function_eV": {"r²SCAN": 5.29, "RPBE": 5.06, "PBEsol": 5.2}, "work_function_with_the_species_in_r²SCAN_eV": 4.18}, "lines": [{"line": "N 1s", "atom": "N1", "which_is": "N in NH3, bonded to 3 H, and to Si of the surface", "atoms_like_it_with_itself": 1, "bond_lengths_ang": {"H": [1.02, 1.02, 1.02], "surface Si": [1.95]}, "height_over_the_clean_face's_outermost_heavy_atom_ang": 1.8, "binding_energy_eV": {"r²SCAN": 401.28, "RPBE": 401.21, "PBEsol": 401.17}, "shifts": [{"from": "free NH3's N bonded to 3 H", "eV": {"r²SCAN": 1.05, "RPBE": 0.75, "PBEsol": 0.85}, "initial-state_part_in_r²SCAN_eV": 4.38, "final-state_part_in_r²SCAN_eV": -3.33}], "in_r²SCAN": {"bader_charge_without_and_with_the_hole_e": [-1.39, -1.48], "species'_gain_of_bader_electrons_with_the_hole": 0.42, "correction_for_the_hole's_images_already_included_eV": -0.01}}, {"line": "Si 2p3/2", "atom": "Si2", "which_is": "surface Si bonded to 3 Co and 3 Si, and to N of the species", "atoms_like_it_with_itself": 1, "bond_lengths_ang": {"Co": [2.27, 2.27, 2.27], "Si": [2.55, 2.55, 2.56], "species N": [1.95]}, "height_over_the_clean_face's_outermost_heavy_atom_ang": -0.1, "binding_energy_eV": {"r²SCAN": 99.58, "RPBE": 99.65, "PBEsol": 99.74}, "shifts": [{"from": "the substrate's own line", "eV": {"r²SCAN": 0.19, "RPBE": 0.15, "PBEsol": 0.16}, "initial-state_part_in_r²SCAN_eV": 0.19, "final-state_part_in_r²SCAN_eV": 0.0}], "in_r²SCAN": {"bader_charge_without_and_with_the_hole_e": [0.86, 0.0], "correction_for_the_hole's_images_already_included_eV": 0.0}}], "agreement_of_the_functionals": {"shifts_whose_sign_they_agree_on": 2, "shifts_whose_sign_they_disagree_on": 0, "their_mean_span": "0.17 eV, or 27% of the shifts' mean size"}, "clean_face's_top_atoms'_binding_energies_in_r²SCAN_eV": ["Si bonded to 3 Co and 3 Si, 0.0 Å deep: 98.54", "Si bonded to 4 Co and 3 Si, 1.4 Å deep: 99.23", "Si bonded to 4 Co, 2.9 Å deep: 99.33"], "structure": {"about": "In Å, with z along the outward normal. The atoms with lines are numbered, and the rest of the species and the slab's nearest atoms follow.", "cell_ang": [[11.259, 0.0, 0.0], [-5.629, 9.75, 0.0], [0.0, 0.0, 20.0]], "atoms": ["N1 0.00 0.00 0.00", "Si2 0.01 0.01 -1.95", "H 0.00 0.96 0.35", "H -0.83 -0.48 0.34", "H 0.83 -0.48 0.35", "Co 0.01 -2.17 -2.57", "Co -1.88 1.10 -2.57", "Co 1.90 1.10 -2.57", "Si -1.89 -1.09 -3.26", "Si 0.01 2.20 -3.26", "Si 1.91 -1.09 -3.26"]}, "run_times": ["the ground state of a slab in VASP, in PBEsol and then RPBE and then r²SCAN (85 atoms): 1,051 s on 16 vCPUs (Intel Xeon).", "a core hole of a slab in VASP, in PBEsol and then RPBE and then r²SCAN, 2 runs (85 atoms): 1,369 to 2,866 s each on 16 vCPUs (AMD EPYC, Intel Xeon)."]}